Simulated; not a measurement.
{"formula": "CaCuGaGe2", "space_group": "I-4m2", "property": "relaxed structure and formation energy", "method": {"name": "r²SCAN", "program": "dft", "known_error": "On alloys and other crystals with few anions or none in our tests, it missed measured formation enthalpies by 0.05 eV per atom and volumes by 1.5% on average. Its competing phases and elements may have used any of our builds. Put on one zero, their energies agreed within 0.13 meV per atom in nine of ten, but about one magnetic run in fifty ended in another state."}, "notes": ["A learned potential took the relaxation's first steps, and DFT finished it. No distortion of lower symmetry was looked for, except any that an order of spins or orbitals brings, so the crystal may be unstable against one.", "The hull is built from a list of measured and predicted phases of these elements, in the same method. Most of those were relaxed by a learned potential and then loosely by DFT, which in a few left the potential's cell as it was.", "In our tests the cohesive energies of 22 transition metals missed by 0.4 eV per atom on average, and a compound carries its elements' errors in proportion.", "The states at the Fermi level are averaged over about 0.1 eV.", "The formation energy is relative to fcc Ca, fcc Cu, α-Ga and diamond Ge.", "Our list of phases has no other structure of this formula, so none was compared."], "values": {"formation_energy_eV_per_atom": -0.326, "energy_above_hull_meV_per_atom": 86, "cohesive_energy_eV_per_atom": 3.64, "band_gap_eV": 0.0, "states_at_fermi_level_per_eV_per_atom": 0.21, "unenhanced_sommerfeld_coefficient_mJ_per_K2_per_mol_of_atoms": 0.5, "density_g_per_cm3": 5.65, "volume_Å3_per_atom": 18.71, "magnetic_order": "none", "dimensions_of_bonding": 3, "is_polar": false, "nearest_neighbours_Å": {"Ge–Ge": 2.46, "Cu–Ge": 2.52, "Ga–Ge": 2.52, "Ca–Ge": 3.25}, "neighbours": {"Ca": "8 Ge at 3.25 Å, 4 Cu at 3.35 Å and 4 Ga at 3.35 Å", "Cu": "4 Ge at 2.52 Å, 4 Ga at 3.01 Å and 4 Ca at 3.35 Å", "Ga": "4 Ge at 2.52 Å, 4 Cu at 3.01 Å and 4 Ca at 3.35 Å", "Ge": "1 Ge at 2.46 Å, 2 Cu at 2.52 Å, 2 Ga at 2.52 Å and 4 Ca at 3.25 Å"}, "lowest_mixture_of_other_formulas": [{"formula": "CaCu2Ge2", "space_group": "I4/mmm", "share_of_atoms": 0.481, "formation_energy_eV_per_atom": -0.414, "structure_is_from": "the Materials Project"}, {"formula": "CaGa2Ge3", "space_group": "Cmc2_1", "share_of_atoms": 0.356, "formation_energy_eV_per_atom": -0.354, "structure_is_by_analogy": true}, {"formula": "CaGaGe", "space_group": "P6_3/mmc", "share_of_atoms": 0.089, "formation_energy_eV_per_atom": -0.619, "structure_is_from": "the Materials Project"}, {"formula": "Ca2CuGa7", "space_group": "P4mm", "share_of_atoms": 0.074, "formation_energy_eV_per_atom": -0.433, "structure_is_by_analogy": true}], "energy_above_that_mixture_meV_per_atom": 86}, "structure": {"cell": {"a": 4.252, "c": 10.348}, "sites": [["Ca", "2a", 0, 0, 0], ["Cu", "2c", 0, 0.5, 0.25], ["Ga", "2d", 0, 0.5, 0.75], ["Ge", "4e", 0, 0, 0.3812]], "relaxed_in": "r²SCAN", "before_relaxation": {"source": "a calculated one from the Alexandria database", "space_group": "I-4m2", "cell": {"a": 4.283, "c": 10.605}, "sites": [["Ca", "2a", 0, 0, 0], ["Cu", "2c", 0, 0.5, 0.25], ["Ga", "2d", 0, 0.5, 0.75], ["Ge", "4e", 0, 0, 0.3819]]}}, "notes_on_the_results": {"notes": ["No moments survive from a start with parallel spins.", "Its electrons could fill whole bands, but these overlap the next by at least 0.88 eV."]}, "run_times": {"relaxation_and_ground_state": ["The learned potential PET-MAD, first guess at the structure, which DFT may not use (5 atoms): 18 s on 4 vCPUs (AMD EPYC).", "r²SCAN single point, 4 runs (5 atoms): from 7 s (128 k-points, spin-polarised) to 11 s (972 k-points) on 4 vCPUs (AMD EPYC), summing to 36 s.", "r²SCAN relaxation, 2 runs (5 atoms): 16 s (400 k-points, 7 steps) and 25 s (972 k-points, 5 steps) on 4 vCPUs (AMD EPYC).", "r²SCAN single point with band energies (5 atoms, 512 k-points, bands at 210 k-points): 21 s on 4 vCPUs (AMD EPYC).", "Together these used 7.7 vCPU-minutes."]}}